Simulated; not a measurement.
{"formula": "C23H32O6", "space_group": "P1", "property": "band gap", "method": {"name": "HSE06, without phonons or spin–orbit coupling, but for the values that name the coupling", "program": "dft", "known_error": "In our tests on crystals of molecules or rare-gas atoms, HSE06's gap was 2 to 4.6 eV narrower than our G₀W₀'s and 3.8 narrower than one measured band gap, though 0.3 above one edge of absorption."}, "notes": ["Coordinates of k are in the reciprocal axes of the conventional cell."], "structure": {"cell": {"a": 7.258, "b": 7.553, "c": 10.06, "alpha": 100.6, "beta": 95.13, "gamma": 115.29}, "sites": [["C", "1a", 0, 0, 0], ["C", "1a", 0.0021, 0.8722, 0.7427], ["C", "1a", 0.0106, 0.413, 0.5366], ["C", "1a", 0.044, 0.0517, 0.8614], ["C", "1a", 0.0709, 0.3093, 0.6106], ["C", "1a", 0.0823, 0.8424, 0.184], ["C", "1a", 0.1275, 0.8993, 0.048], ["C", "1a", 0.1924, 0.5785, 0.5148], ["C", "1a", 0.3029, 0.4102, 0.642], ["C", "1a", 0.4363, 0.5527, 0.2249], ["C", "1a", 0.4901, 0.6594, 0.1097], ["C", "1a", 0.5722, 0.4542, 0.2504], ["C", "1a", 0.6405, 0.9675, 0.9437], ["C", "1a", 0.6784, 0.0109, 0.805], ["C", "1a", 0.7192, 0.8147, 0.1347], ["C", "1a", 0.7625, 1.0024, 0.2483], ["C", "1a", 0.7688, 0.8696, 0.9955], ["C", "1a", 0.7821, 0.5529, 0.2262], ["C", "1a", 0.8561, 0.725, 0.182], ["C", "1a", 0.9096, 0.1454, 0.8043], ["C", "1a", 0.9313, 0.1225, 0.6484], ["C", "1a", 0.9748, 0.3618, 0.8831], ["C", "1a", 0.9949, 0.9497, 0.6127], ["H", "1a", 0.0507, 0.1455, 0.0744], ["H", "1a", 0.0919, 0.7622, 0.9693], ["H", "1a", 0.1382, 0.458, 0.8861], ["H", "1a", 0.1465, 0.0053, 0.5832], ["H", "1a", 0.1235, 0.8235, 0.7533], ["H", "1a", 0.1421, 0.9827, 0.2656], ["H", "1a", 0.1642, 0.7592, 0.2132], ["H", "1a", 0.2926, 1.0008, 0.0606], ["H", "1a", 0.3427, 0.1383, 0.8484], ["H", "1a", 0.274, 0.4389, 0.2038], ["H", "1a", 0.3665, 0.4696, 0.7523], ["H", "1a", 0.3691, 0.3115, 0.5993], ["H", "1a", 0.3921, 0.7335, 0.0958], ["H", "1a", 0.3866, 0.9509, 0.463], ["H", "1a", 0.4583, 0.6593, 0.3222], ["H", "1a", 0.4547, 0.5446, 0.0143], ["H", "1a", 0.4948, 0.1578, 0.4204], ["H", "1a", 0.4746, 0.8691, 0.9321], ["H", "1a", 0.5448, 0.1094, 0.6736], ["H", "1a", 0.6269, 0.8673, 0.7288], ["H", "1a", 0.6564, 0.0649, 0.2247], ["H", "1a", 0.6749, 0.1087, 0.0176], ["H", "1a", 0.7416, 0.9638, 0.3471], ["H", "1a", 0.7216, 0.7238, 0.9217], ["H", "1a", 0.7787, 0.0769, 0.5881], ["H", "1a", 0.8552, 0.7424, 0.7408], ["H", "1a", 0.9209, 0.1214, 0.2624], ["H", "1a", 0.8868, 0.83, 0.5247], ["H", "1a", 0.8821, 0.4228, 0.8348], ["H", "1a", 0.854, 0.3802, 0.4945], ["H", "1a", 0.8871, 0.4942, 0.2583], ["H", "1a", 0.9514, 0.3702, 0.9895], ["O", "1a", 0.2044, 0.7044, 0.4512], ["O", "1a", 0.2558, 0.2003, 0.8802], ["O", "1a", 0.3651, 0.5761, 0.5767], ["O", "1a", 0.4861, 0.0935, 0.4966], ["O", "1a", 0.5498, 0.1016, 0.7697], ["O", "1a", 0.5108, 0.3034, 0.2978]], "relaxed_in": "r²SCAN+rVV10", "starting_structure": "a measured one from the Crystallography Open Database"}, "values": {"band_gap_eV": 4.77, "gap_type": "indirect", "valence_top_at": "Γ", "conduction_bottom_at": "zone-boundary point k = (0.5, −0.5, 0.5)", "least_direct_gap_eV": 4.8, "least_direct_gap_at": "zone-boundary point k = (0.5, −0.5, 0.5)", "band_gap_with_spin_orbit_eV": 4.77}, "ground_state": {"method": "r²SCAN+rVV10", "program": "dft", "energy_above_hull_meV_per_atom": 134, "band_gap_eV": 3.52, "magnetic_order": "none"}, "notes_on_the_results": {"notes": ["Spin–orbit coupling doesn't change the gap in r²SCAN on this structure, and so is taken not to change HSE06's.", "The remaining notes are on the crystal's structure and ground state.", "Its volume ends 7% smaller than in the measured structure from which it began. The calculation leaves out thermal and zero-point expansion."]}, "run_times": {"this_property": ["HSE06 single point with band energies (61 atoms, 18 k-points, bands at 7 k-points): 73 s on 16 vCPUs (Intel Xeon).", "r²SCAN single point, 2 runs (61 atoms): 15 s (24 k-points) and 45 s (100 k-points) on 16 vCPUs (Intel Xeon).", "r²SCAN single point with band energies, 2 runs (61 atoms, 24 k-points): 36 s (bands at 38 k-points) and 60 s (bands at 106 k-points) on 16 vCPUs (Intel Xeon).", "r²SCAN+SOC single point with band energies (61 atoms, 24 k-points, with a search for the band edges over many further k-points): 6.6 min on 16 vCPUs (Intel Xeon).", "Together these used 2.8 vCPU-hours.", "Of these, the runs added for a study of the band edges with spin–orbit coupling (methods run: r²SCAN, r²SCAN+SOC) used 2.5 vCPU-hours.", "A calculation may also rest on runs that weren't added for it."]}}